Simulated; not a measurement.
{"formula": "KAgFeBr5", "space_group": "C2/c", "property": "magnetic ground state among collinear orders", "method": {"name": "r²SCAN+U+rVV10 (U = 2.5 eV on Fe)", "program": "dft", "known_error": "On oxides and halides with a U in our tests, it told rightly whether a magnet has a net moment or is an antiferromagnet in 158 of 184, missed measured ordered moments by 0.3 μB on average, and gave an order to 10 of 11 that really have none. Its competing phases and elements may have used any of our builds. Put on one zero, their energies agreed within 0.13 meV per atom in nine of ten, but about one magnetic run in fifty ended in another state."}, "notes": ["The moments are spins alone, and a site's is that within a sphere whose radius is about 0.4 of its atom's shortest bond.", "A label such as Br2 counts that element's sites, in the structure's order.", "In our tests on five chlorides and bromides, the gap in r²SCAN with a U was up to 1.5 eV too narrow."], "caution": "Some of these results are doubtful; see the notes after them.", "structure": {"cell": {"a": 9.441, "b": 12.536, "c": 9.173, "beta": 111.28}, "sites": [["K", "4e", 0, 0.3442, 0.25], ["Ag", "4a", 0, 0, 0], ["Fe", "4e", 0, 0.6723, 0.25], ["Br", "4e", 0, 0.0886, 0.25], ["Br", "8f", 0.1304, 0.2197, 0.6301], ["Br", "8f", 0.1694, 0.4353, 0.9497]], "relaxed_in": "r²SCAN+U+rVV10 (U = 2.5 eV on Fe)", "starting_structure": "a calculated one from the Alexandria database"}, "values": {"magnetic_order": "antiferromagnetic", "kind_of_order_is_decided_in_this_method": true, "net_moment_μB_per_formula_unit": 0.0, "site_moments_μB": {"Ag": [0.05, -0.05, 0.0], "Fe": [3.86, -3.86], "Br2": [0.13, -0.13], "Br3": [0.12, -0.12]}, "list_of_orders": [{"order": "the ground state's order (spins opposed in none of the Fe–Fe pairs at 5.60 Å and half at 6.30 Å)", "energy_meV_per_magnetic_atom": -5.5}, {"order": "spins opposed in all of the Fe–Fe pairs at 5.60 Å and none at 6.30 Å", "energy_meV_per_magnetic_atom": -3.8}, {"order": "spins opposed in half of the Fe–Fe pairs at 5.60 Å and none at 6.30 Å", "energy_meV_per_magnetic_atom": -2.9}, {"order": "spins opposed in half of the Fe–Fe pairs at 5.60 Å and half at 6.30 Å", "energy_meV_per_magnetic_atom": -2.5}, {"order": "parallel spins", "energy_meV_per_magnetic_atom": 0}]}, "ground_state": {"method": "r²SCAN+U+rVV10", "program": "dft", "energy_above_hull_meV_per_atom": 36}, "notes_on_the_results": {"notes": ["By their coarse meshes of k-points, the list's energies can be several meV off.", "Spins are parallel out to 5.60 Å, and opposed in half of the Fe–Fe pairs at 6.30 Å and in half at 7.85 Å. The spins form (1 1 −1) layers 1.0 to 5.5 Å apart, two up and two down.", "This is the lowest state found from ten collinear starts. The list's distances and energies, per Fe, are from rougher runs with fewer k-points, on the structure relaxed from parallel spins. With the full k-points, and relaxed only where that promised a gain, this state lies 5.5 meV per Fe below parallel spins. Relaxing this order promised next to no gain, so its structure is the one to which the parallel start relaxed. The list leaves out further states, from −2.3 up."]}}